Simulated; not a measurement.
{"formula": "K3Sm2ErS6", "space_group": "C2/m", "property": "orbital make-up of the electronic states", "method": {"name": "r²SCAN+rVV10, with Löwdin's projections of the states", "program": "our DFT code", "known_error": "In our tests on 61 crystals, our DFT code and VASP agreed within 0.05 eV on a centre and 1 point on a share nine times in ten, but another choice of orbitals often changes a share by 10 to 60% of itself, and typically moves a centre by 0.1 eV, or by 0.3 for an early metal's d and 0.7 for a metal's p."}, "notes": ["Our DFT code projects the states on free atoms' orbitals, made orthogonal by Löwdin's method, and our own script averages over energy, so counts and shares are approximate.", "A shell's centre is the mean energy of the middle 80% of its filled states, over all its element's atoms, and its marks are the means around their 10% and 90% points. Its count includes its share of the bonds, so a formally empty shell has one too.", "Energies are from the valence-band top, and states are counted down to −17 eV. A shell may have gaps between its marks, so its centre is a mean and needn't be a level. Weight in a distant band can pull a mark far out, and the centre too.", "The shares of the highest filled and the lowest empty state are means over any states that are degenerate with them. Those within 0.3 eV can differ, since a flatter band nearby can outweigh that state.", "The rest of the states lies in shells that aren't named, such as most elements' outer s, or in no orbital, as between the atoms. Most metals' empty p shells aren't projected on, so their neighbours' counts and shares take in part of that weight.", "The d shells of Sm and Er are wide enough to take in part of the neighbours' states, so their weight in the filled states can be too high.", "The remaining notes are on the crystal's structure and ground state.", "Sm and Er are calculated as trivalent, with their 4f electrons held in the core, so those moments and levels are left out. Their PAW files are pslibrary's, regenerated with an added f projector that was set by agreement with VASP.", "Sm's empty 4f level may really lie below the conduction band, and narrow the gap.", "The gap in r²SCAN+rVV10 is usually too narrow, unless a real 4f level lies inside it."], "values": {"filled_shells": {"K 3p": {"electrons_per_atom": 6.0, "centre_eV": -12.68, "lower_mark_eV": -12.9, "upper_mark_eV": -12.3}, "Sm 5d": {"electrons_per_atom": 1.8, "centre_eV": null, "lower_mark_eV": null, "upper_mark_eV": -1.1}, "Er 5d": {"electrons_per_atom": 1.8, "centre_eV": null, "lower_mark_eV": null, "upper_mark_eV": -1.1}, "S 3p": {"electrons_per_atom": 4.9, "centre_eV": -1.39, "lower_mark_eV": -2.4, "upper_mark_eV": -0.5}}, "shares_within_0.3_eV_of_the_valence_band_top_percent": {"S 3p": 96, "Sm 5d": 1, "Er 5d": 1, "the rest": 2}, "shares_within_0.3_eV_of_the_conduction_band_bottom_percent": {"Sm 5d": 55, "Er 5d": 19, "S 3p": 9, "the rest": 17}, "shares_of_the_highest_filled_state_percent": {"S 3p": 99, "the rest": 1}, "shares_of_the_lowest_empty_state_percent": {"Sm 5d": 55, "Er 5d": 20, "S 3p": 7, "the rest": 18}}, "structure": {"cell": {"a": 7.043, "b": 12.201, "c": 7.644, "beta": 107.9}, "sites": [["K", "2a", 0, 0, 0], ["K", "4g", 0, 0.3322, 0], ["Sm", "4h", 0, 0.1665, 0.5], ["Er", "2d", 0, 0.5, 0.5], ["S", "4i", 0.2432, 0, 0.7064], ["S", "8j", 0.2316, 0.3371, 0.7062]], "relaxed_in": "r²SCAN+rVV10", "starting_structure": "a calculated one from the Alexandria database"}, "ground_state": {"method": "r²SCAN+rVV10", "program": "our DFT code", "energy_above_hull_meV_per_atom": 3, "magnetic_order_without_4f_moments": "none"}, "notes_on_the_results": {"notes": ["Part of Sm 5d lies far down, among the s bands, which pull its lower mark down to −10.9 eV, and can pull its centre too, which comes out at −2.71 eV, so neither is given as a value.", "Part of Er 5d lies far down, among the s bands, which pull its lower mark down to −11.0 eV, and can pull its centre too, which comes out at −2.86 eV, so neither is given as a value.", "The highest energy at which K 3p holds most of the states is −12.54 eV, and the next band begins 0.75 eV above that."]}, "run_times": {"this_property": ["Our DFT code, r²SCAN+rVV10 single point with density of states (12 atoms, 100 k-points, 800-point k-mesh for the density of states): 53 s on 16 vCPUs (Intel Xeon)."]}}